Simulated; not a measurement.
{"formula": "Cu2FeIrO4", "space_group": "P-3m1", "property": "magnetic ground state among collinear orders", "method": {"name": "r²SCAN+U (U = 2.5 eV on Fe)", "program": "dft", "known_error": "On oxides and halides with a U in our tests, it told rightly whether a magnet has a net moment or is an antiferromagnet in 158 of 184, missed measured ordered moments by 0.3 μB on average, and gave an order to 10 of 11 that really have none. Its competing phases and elements may have used any of our builds. Put on one zero, their energies agreed within 0.13 meV per atom in nine of ten, but about one magnetic run in fifty ended in another state."}, "notes": ["The moments are spins alone, and a site's is that within a sphere whose radius is about 0.4 of its atom's shortest bond.", "A label such as O1 counts that element's sites, in the structure's order.", "The values with spin–orbit coupling rest on a further run, with no atom moved and the spins started along c. All the others leave it out.", "r²SCAN binds monovalent Cu in oxides too weakly against divalent Cu and the metal, by about 0.1 eV for each Cu atom in our test against measurement. So it makes Cu₂O unstable against CuO and Cu, though the real one is stable.", "In our tests on oxides, the gap in r²SCAN with a U missed measured ones by 0.5 eV on average, and was about as often too wide as too narrow.", "With spin–orbit coupling a gap in r²SCAN+U is usually too narrow, so it needn't be nearer the real one than the gap without."], "caution": "Some of these results are doubtful; see the notes after them.", "values": {"magnetic_order": "antiferromagnetic", "kind_of_order_is_decided_in_this_method": true, "net_moment_μB_per_formula_unit": 0.0, "site_moments_μB": {"Fe": [4.0, -4.0], "O1": [0.08, -0.08]}, "with_spin_orbit": {"sizes_of_spin_moments_μB": {"Fe": 4.0}}, "without_it_on_the_same_k_points": {"sizes_of_spin_moments_μB": {"Fe": 4.0}}, "list_of_orders": [{"order": "the ground state's order (spins opposed in 2/3 of the Fe–Fe pairs at 3.12 Å and all at 11.31 Å)", "energy_meV_per_magnetic_atom": -9.1}, {"order": "spins opposed in 2/3 of the Fe–Fe pairs at 3.12 Å and half at 11.31 Å", "energy_meV_per_magnetic_atom": -9.0}, {"order": "spins opposed in 2/3 of the Fe–Fe pairs at 3.12 Å and none at 11.31 Å", "energy_meV_per_magnetic_atom": -9.0}, {"order": "spins opposed in 1/3 of the Fe–Fe pairs at 3.12 Å and half at 11.31 Å", "energy_meV_per_magnetic_atom": -7.7}, {"order": "parallel spins", "energy_meV_per_magnetic_atom": 0}]}, "structure": {"cell": {"a": 3.12, "c": 11.278}, "sites": [["Cu", "2d", "1/3", "2/3", 0.2493], ["Fe", "1a", 0, 0, 0], ["Ir", "1b", 0, 0, 0.5], ["O", "2d", "1/3", "2/3", 0.0878], ["O", "2d", "1/3", "2/3", 0.4124]], "relaxed_in": "r²SCAN+U (U = 2.5 eV on Fe)", "starting_structure": "a calculated one from the Open Quantum Materials Database"}, "ground_state": {"method": "r²SCAN+U", "program": "dft", "energy_above_hull_meV_per_atom": 114}, "notes_on_the_results": {"notes": ["By their coarse meshes of k-points, the list's energies can be several meV off.", "Spins are opposed in 2/3 of the Fe–Fe pairs at 3.12 Å.", "This is the lowest state found from ten collinear starts. The list's distances and energies, per Fe, are from rougher runs with fewer k-points, on the structure relaxed from parallel spins. With the two compared states relaxed and with the full k-points, this state lies 11.7 meV per Fe below parallel spins. The list leaves out further states, from −7.7 up.", "In its magnetic order, a distortion shifts atoms by up to 0.01 Å, which is averaged out in the structure that is given.", "The ground state's band edges weren't searched for again with spin–orbit coupling, so its gap with that may be too wide."]}}